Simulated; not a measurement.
{"formula": "Y3Co5B2", "space_group": "P4/mbm", "property": "relaxed structure and formation energy", "method": {"name": "r²SCAN", "program": "dft", "known_error": "On magnetic metals in our tests, it missed measured formation enthalpies by 0.08 eV per atom and volumes by 2% on average. Its competing phases and elements may have used any of our builds. Put on one zero, their energies agreed within 0.13 meV per atom in nine of ten, but about one magnetic run in fifty ended in another state."}, "notes": ["The hull is built from a list of measured and predicted phases of these elements, in the same method. Most of those were relaxed by a learned potential and then loosely by DFT, which in a few left the potential's cell as it was.", "In our tests the cohesive energies of 22 transition metals missed by 0.4 eV per atom on average, and a compound carries its elements' errors in proportion.", "The states at the Fermi level are averaged over about 0.1 eV.", "A label such as Y1 counts that element's sites, in the structure's order.", "The formation energy is relative to hcp Y (ferromagnetic in r²SCAN, unlike the real metal; the moments lower that metal by about 40 meV per Y atom), ferromagnetic fcc Co (lower in r²SCAN than its usual form) and α-rhombohedral B.", "Our list of phases has no other structure of this formula, so none was compared.", "r²SCAN puts the magnetic metals Cr, Fe and Co too low in energy beside many of their compounds, so one that has been made can seem unstable, most of all where that element is among its competing phases. In our tests, the formation energies of CoSb, Co₂P, Zr₂Co, HfCo₂, FeGe, FeSi and Cr₃Si lay about 0.1 to 0.2 eV per atom above measured ones, but those of Pt's alloys with Cr or Fe (CrPt₃, FePt, FePt₃ and Fe₃Pt) lay about as far below.", "r²SCAN can give a metal moments that are too large, or that the real one lacks, and can choose the wrong order."], "caution": "Some of these results are doubtful; see the notes after them.", "values": {"formation_energy_eV_per_atom": -0.2, "energy_above_hull_meV_per_atom": 134, "cohesive_energy_eV_per_atom": 5.04, "band_gap_eV": 0.0, "states_at_fermi_level_per_eV_per_atom": 0.42, "unenhanced_sommerfeld_coefficient_mJ_per_K2_per_mol_of_atoms": 0.99, "density_g_per_cm3": 6.93, "volume_Å3_per_atom": 13.98, "magnetic_order": "antiferromagnetic", "kind_of_order_is_decided_in_this_method": false, "net_moment_μB_per_formula_unit": 0.0, "dimensions_of_bonding": 3, "is_polar": false, "nearest_neighbours_Å": {"Co–B": 2.1, "Y–B": 2.8, "Y–Co": 2.82}, "neighbours": {"Y1": "8 Co at 2.86 Å and 6 Y (2 at 3.14 and 4 at 3.48 Å)", "Y2": "3 B at 2.80 Å, 10 Co (2 at 2.82, 4 at 2.91 and 4 at 2.93 Å) and 4 Y (2 at 3.14 and 2 at 3.48 Å)", "Co1": "4 B at 2.19 Å, 4 Co at 2.51 Å and 4 Y at 2.82 Å", "Co2": "2 B at 2.10 Å (96° apart), 2 Co at 2.48 and 2.51 Å and 6 Y (2 at 2.86, 2 at 2.91 and 2 at 2.93 Å)", "B": "6 Co (4 at 2.10 and 2 at 2.19 Å) and 3 Y at 2.80 Å [BCo₆Y₃ tricapped trigonal prism]"}, "lowest_mixture_of_other_formulas": [{"formula": "YCoB", "space_group": "P4/nmm", "share_of_atoms": 0.525, "formation_energy_eV_per_atom": -0.463, "structure_is_from": "Alexandria"}, {"formula": "Y3Co8", "space_group": "Im-3m", "share_of_atoms": 0.412, "formation_energy_eV_per_atom": -0.14, "structure_is_by_analogy": true}, {"formula": "YCo2B2", "space_group": "I4/mmm", "share_of_atoms": 0.062, "formation_energy_eV_per_atom": -0.526, "structure_is_from": "the Materials Project"}], "energy_above_that_mixture_meV_per_atom": 134}, "structure": {"cell": {"a": 9.439, "c": 3.138}, "sites": [["Y", "2a", 0, 0, 0], ["Y", "4g", 0.1756, 0.6756, 0], ["Co", "2c", 0, 0.5, 0.5], ["Co", "8j", 0.0706, 0.2434, 0.5], ["B", "4g", 0.3852, 0.8852, 0]], "relaxed_in": "r²SCAN", "before_relaxation": {"source": "a guess, made by putting other elements into a known structure and scaling its cell", "space_group": "P4/mbm", "cell": {"a": 9.443, "c": 3.093}, "sites": [["Y", "2a", 0, 0, 0], ["Y", "4g", 0.175, 0.675, 0], ["Co", "2c", 0, 0.5, 0.5], ["Co", "8j", 0.0711, 0.2223, 0.5], ["B", "4g", 0.3777, 0.8777, 0]]}}, "notes_on_the_results": {"notes": ["DFT reaches this structure both by itself and after a learned potential has taken the relaxation's first steps. No distortion of lower symmetry was looked for, except any that an order of spins or orbitals brings, so the crystal may be unstable against one.", "The magnetic order is undecided, since the lowest states are too close to rank with confidence.", "In its magnetic order, a distortion strains the crystal by up to 0.3% and shifts atoms by up to 0.03 Å, which is averaged out in the structure that is given."]}, "run_times": {"relaxation_and_ground_state": ["The learned potential PET-OMat, first guess at the structure, which DFT may not use (20 atoms): 8 s on 4 vCPUs (Intel Xeon).", "r²SCAN single point (20 atoms, 32 k-points, spin-polarised): 9.3 min on 4 vCPUs (Intel Xeon).", "r²SCAN single point, 3 runs (40 atoms, 90 k-points, spin-polarised, light settings): 7.0 to 17 min each on 32 vCPUs (Intel Xeon), summing to 37 min.", "r²SCAN single point, 12 runs (spin-polarised, light settings): from 3.3 min to 15 min (both of those: 20 atoms, 162 k-points) on 16 vCPUs, summing to 98 min.", "r²SCAN relaxation, 9 runs (20 atoms, spin-polarised): from 15 s (81 k-points, 5 steps) to 50 s (144 k-points, 6 steps) on 16 vCPUs, summing to 5.3 min.", "r²SCAN single point, 4 runs (20 atoms): from 22 s (162 k-points, light settings) to 45 s (32 k-points, spin-polarised) on 4 vCPUs (Intel Xeon), summing to 2.0 min.", "r²SCAN single point, 150 runs (20 atoms, spin-polarised): from 8 s to 4.3 min (both of those: 162 k-points, light settings) on 16 vCPUs, summing to 2.3 h.", "r²SCAN single point, with its SCF unconverged, 2 runs (40 atoms, 90 k-points, spin-polarised, light settings): 5.5 to 6.2 min each on 16 vCPUs (Intel Xeon).", "r²SCAN single point with band energies (20 atoms, 320 k-points, bands at 231 k-points, spin-polarised): 2.2 min on 16 vCPUs (Intel Xeon).", "Together these used 88 vCPU-hours."]}}